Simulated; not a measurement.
{"formula": "Y2PdZn7", "space_group": "P-4m2", "property": "Bader charges", "method": {"name": "r²SCAN, with Bader's analysis of the density", "program": "our DFT code", "known_error": "In our tests on over 100 crystals, our DFT code's and VASP's mean charges of an element differed by 0.01 e in the median, and by about 0.3 e at most, in perchlorates, where our DFT code's match a calculation with all the electrons."}, "notes": ["Sites are numbered by element in the order of the structure's list, and are given only where an element's atoms differ by 0.05 e or more.", "A Bader charge is not an oxidation state: in a salt it's usually smaller, and in an alloy it also counts how the atoms share the space.", "Our own script averages the atoms' charges, and gives any maximum of the density on a bond between two like atoms of a non-metal or metalloid to those atoms.", "Electrons between the atoms, as in an electride, count as an atom's unless the density has a maximum there."], "structure": {"cell": {"a": 4.065, "c": 10.713}, "sites": [["Y", "2g", 0, 0.5, 0.2536], ["Pd", "1a", 0, 0, 0], ["Zn", "1b", 0.5, 0.5, 0], ["Zn", "1c", 0.5, 0.5, 0.5], ["Zn", "1d", 0, 0, 0.5], ["Zn", "2g", 0, 0.5, 0.6351], ["Zn", "2g", 0, 0.5, 0.8607]], "relaxed_in": "r²SCAN", "starting_structure": "a calculated one from the Alexandria database"}, "values": {"mean_charges_e": {"Y": 1.72, "Pd": -0.9, "Zn": -0.36}, "charges_of_unlike_sites_e": {"Zn1": -0.07, "Zn2": -0.27, "Zn3": -0.29, "Zn4": -0.59, "Zn5": -0.36}, "mean_basin_volumes_Å3": {"Y": 16.6, "Pd": 21.9, "Zn": 17.4}}, "ground_state": {"method": "r²SCAN", "program": "our DFT code", "energy_above_hull_meV_per_atom": 46, "magnetic_order": "none"}, "run_times": {"this_property": ["Our DFT code, r²SCAN single point with Bader charges (10 atoms, 486 k-points): 27 s on 4 vCPUs (AMD EPYC)."]}}